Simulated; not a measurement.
{"material": "amorphous Si₀.₉Sr₀.₁O₁.₉ on GaN", "family": "amorphous insulators on GaN and silicon carbide", "design": {"channel": "GaN", "host": "Si", "guest": "Sr", "share": 0.1, "nitrogen": 0}, "what": "one periodic stack of amorphous Si₀.₉Sr₀.₁O₁.₉ and GaN(0001), with two interfaces", "formula": "Ga120Sr4H18N120O87Si37", "method": "Quenched from the melt with the learned potential PET-MAD, and partly relaxed in r²SCAN with the channel's inner planes held. The barriers use this stack's line-up, HSE06 edges for the channel, and dielectric-dependent PBE0 edges for the vibrating glass. The channel is two mirrored halves, whose backs are capped with hydrogen and face each other across a gap.", "check_against_measurements": {"summary": "Barriers for holes were compared with 18 photoemission values from three groups, mostly of simple oxides on GaN. A change of insulator within one group's values was 0.63 eV off, against 1.03 eV for predicting no change, but among the metal oxides alone it was hardly better than predicting no change. Barriers for electrons failed the same check (1.6 eV off, no better than no change), and oxynitrides, the interface's own dipole and the other properties are unchecked.", "properties": {"barrier for holes": {"bar": "missed, with an error in a change of 0.63 eV, where 0.5 was allowed and predicting no change gives 1.03", "least_change_taken_as_resolved": "0.65 eV"}}, "failed": {"barrier for electrons": "an error in a change of 1.63 eV, against a bar of 0.50 and 1.60 for predicting no change"}}, "known_limit": "Against 12 measured cases on GaN and SiC, ten of this method's conduction edges were within about 0.8 eV, as often high as low. MgO's was about 3 eV too low, and that of an oxide of Al and Ti 1.5 eV too high. So a change in the barrier for electrons between insulators was no better than predicting none.", "caveats": ["By our own rule, a cell is partly crystallised if its cations' strongest Bragg peak is over half a perfect crystal's. Glassy ones have 0.15 to 0.4 of it, and some lie between.", "The hybrid's gaps of these glasses can miss those of real films by about 2 eV either way. Silica's is 9.9 eV against a measured 8.9 (Afanas'ev and Stesmans, 2000), and MgO's barriers on GaN are 2.3 eV for holes and 0.1 for electrons, against a measured 1.2 and 2.8 (Supardan and colleagues, 2019)."], "against_photoemission": "This very pair wasn't compared. In the check's SiO₂ on GaN, the barrier for holes is within 0.1 eV of the median of 2 series of measurements (whose values span 1.2 eV). This design may miss by another amount.", "quench_ps": 13.8, "partly_crystallised": false, "strongest_bragg_peak_of_the_cations": 0.253, "barriers_ev": {"electrons": 4.377, "holes": 0.99}, "r2scan_gap_at_one_k_point_ev": 1.527, "largest_force_left_ev_angstrom": 0.063, "structure_from_learned_potential": {"lattice_angstrom": [[9.567, 5.524, 0.0], [-9.567, 5.524, 0.0], [0.0, 0.0, 47.921]], "sites_fractional": [["Ga", 0.0041, 0.5034, 0.5823], ["Ga", 0.174, 0.8375, 0.5872], ["Ga", 0.0069, 0.0052, 0.5838], ["Ga", 0.1723, 0.3398, 0.5868], ["Ga", 0.3371, 0.6736, 0.5881], ["Ga", 0.341, 0.1696, 0.5808], ["Ga", 0.5066, 0.5042, 0.5867], ["Ga", 0.663, 0.831, 0.5843], ["Ga", 0.505, 0.0022, 0.5835], ["Ga", 0.6782, 0.3388, 0.5842], ["Ga", 0.8378, 0.6814, 0.5867], ["Ga", 0.8409, 0.168, 0.5831], ["N", 0.1704, 0.6706, 0.5721], ["N", 0.3381, 0.0034, 0.5713], ["N", 0.1784, 0.1768, 0.5715], ["N", 0.3405, 0.5068, 0.5738], ["N", 0.5005, 0.8356, 0.5712], ["N", 0.5091, 0.3363, 0.5726], ["N", 0.6678, 0.6668, 0.5714], ["N", 0.8341, 0.9989, 0.5718], ["N", 0.6762, 0.1725, 0.5715], ["N", 0.8355, 0.5105, 0.5724], ["N", 0.0101, 0.8404, 0.5723], ["N", 0.0054, 0.3336, 0.571], ["Ga", 0.1685, 0.6682, 0.5315], ["Ga", 0.333, 0.9991, 0.5306], ["Ga", 0.1677, 0.1686, 0.5307], ["Ga", 0.3346, 0.5018, 0.5325], ["Ga", 0.4994, 0.8324, 0.5311], ["Ga", 0.5018, 0.335, 0.5309], ["Ga", 0.6669, 0.6663, 0.5313], ["Ga", 0.8327, 0.9991, 0.5309], ["Ga", 0.6678, 0.1673, 0.5307], ["Ga", 0.8334, 0.5023, 0.5313], ["Ga", 0.0016, 0.8336, 0.5316], ["Ga", 0.0012, 0.3331, 0.5307], ["N", 0.0, 0.5, 0.5179], ["N", 0.1667, 0.8333, 0.5179], ["N", 0.0, 0.0, 0.5179], ["N", 0.1667, 0.3333, 0.5179], ["N", 0.3333, 0.6667, 0.5179], ["N", 0.3333, 0.1667, 0.5179], ["N", 0.5, 0.5, 0.5179], ["N", 0.6667, 0.8333, 0.5179], ["N", 0.5, 0.0, 0.5179], ["N", 0.6667, 0.3333, 0.5179], ["N", 0.8333, 0.6667, 0.5179], ["N", 0.8333, 0.1667, 0.5179], ["Ga", 0.0, 0.5, 0.4771], ["Ga", 0.1667, 0.8333, 0.4771], ["Ga", 0.0, 0.0, 0.4771], ["Ga", 0.1667, 0.3333, 0.4771], ["Ga", 0.3333, 0.6667, 0.4771], ["Ga", 0.3333, 0.1667, 0.4771], ["Ga", 0.5, 0.5, 0.4771], ["Ga", 0.6667, 0.8333, 0.4771], ["Ga", 0.5, 0.0, 0.4771], ["Ga", 0.6667, 0.3333, 0.4771], ["Ga", 0.8333, 0.6667, 0.4771], ["Ga", 0.8333, 0.1667, 0.4771], ["N", 0.1667, 0.6667, 0.4637], ["N", 0.3333, 1.0, 0.4637], ["N", 0.1667, 0.1667, 0.4637], ["N", 0.3333, 0.5, 0.4637], ["N", 0.5, 0.8333, 0.4637], ["N", 0.5, 0.3333, 0.4637], ["N", 0.6667, 0.6667, 0.4637], ["N", 0.8333, 1.0, 0.4637], ["N", 0.6667, 0.1667, 0.4637], ["N", 0.8333, 0.5, 0.4637], ["N", 0.0, 0.8333, 0.4637], ["N", 1.0, 0.3333, 0.4637], ["Ga", 0.1667, 0.6667, 0.4229], ["Ga", 0.3333, 1.0, 0.4229], ["Ga", 0.1667, 0.1667, 0.4229], ["Ga", 0.3333, 0.5, 0.4229], ["Ga", 0.5, 0.8333, 0.4229], ["Ga", 0.5, 0.3333, 0.4229], ["Ga", 0.6667, 0.6667, 0.4229], ["Ga", 0.8333, 1.0, 0.4229], ["Ga", 0.6667, 0.1667, 0.4229], ["Ga", 0.8333, 0.5, 0.4229], ["Ga", 0.0, 0.8333, 0.4229], ["Ga", 1.0, 0.3333, 0.4229], ["N", 0.0, 0.5, 0.4096], ["N", 0.1667, 0.8333, 0.4096], ["N", 0.0, 0.0, 0.4096], ["N", 0.1667, 0.3333, 0.4096], ["N", 0.3333, 0.6667, 0.4096], ["N", 0.3333, 0.1667, 0.4096], ["N", 0.5, 0.5, 0.4096], ["N", 0.6667, 0.8333, 0.4096], ["N", 0.5, 0.0, 0.4096], ["N", 0.6667, 0.3333, 0.4096], ["N", 0.8333, 0.6667, 0.4096], ["N", 0.8333, 0.1667, 0.4096], ["Ga", 0.0, 0.5, 0.3687], ["Ga", 0.1667, 0.8333, 0.3687], ["Ga", 0.0, 0.0, 0.3687], ["Ga", 0.1667, 0.3333, 0.3687], ["Ga", 0.3333, 0.6667, 0.3687], ["Ga", 0.3333, 0.1667, 0.3687], ["Ga", 0.5, 0.5, 0.3687], ["Ga", 0.6667, 0.8333, 0.3687], ["Ga", 0.5, 0.0, 0.3687], ["Ga", 0.6667, 0.3333, 0.3687], ["Ga", 0.8333, 0.6667, 0.3687], ["Ga", 0.8333, 0.1667, 0.3687], ["N", 0.1667, 0.6667, 0.3554], ["N", 0.3333, 1.0, 0.3554], ["N", 0.1667, 0.1667, 0.3554], ["N", 0.3333, 0.5, 0.3554], ["N", 0.5, 0.8333, 0.3554], ["N", 0.5, 0.3333, 0.3554], ["N", 0.6667, 0.6667, 0.3554], ["N", 0.8333, 1.0, 0.3554], ["N", 0.6667, 0.1667, 0.3554], ["N", 0.8333, 0.5, 0.3554], ["N", 0.0, 0.8333, 0.3554], ["N", 1.0, 0.3333, 0.3554], ["H", 0.3333, 1.0, 0.3341], ["H", 0.1667, 0.1667, 0.3341], ["H", 0.3333, 0.5, 0.3341], ["H", 0.5, 0.8333, 0.3341], ["H", 0.6667, 0.6667, 0.3341], ["H", 0.6667, 0.1667, 0.3341], ["H", 0.8333, 0.5, 0.3341], ["H", 0.0, 0.8333, 0.3341], ["H", 1.0, 0.3333, 0.3341], ["Ga", 0.9979, 0.5023, 0.0065], ["Ga", 0.1731, 0.8419, 0.9971], ["Ga", 0.0015, 0.0064, 0.0], ["Ga", 0.1566, 0.3231, 0.0008], ["Ga", 0.3333, 0.6684, 0.0004], ["Ga", 0.3362, 0.1705, 1.0], ["Ga", 0.5015, 0.5018, 0.9998], ["Ga", 0.6618, 0.833, 0.9982], ["Ga", 0.506, 0.0053, 0.9982], ["Ga", 0.6635, 0.3329, 0.0018], ["Ga", 0.8343, 0.6736, 0.0014], ["Ga", 0.8379, 0.1793, 0.9991], ["N", 0.165, 0.6719, 0.0127], ["N", 0.3381, 0.0037, 0.0122], ["N", 0.1688, 0.1654, 0.0142], ["N", 0.3276, 0.4955, 0.0115], ["N", 0.4992, 0.8359, 0.0131], ["N", 0.5005, 0.3365, 0.0148], ["N", 0.6658, 0.67, 0.0135], ["N", 0.8303, 0.0029, 0.0113], ["N", 0.6666, 0.1689, 0.0149], ["N", 0.8306, 0.5027, 0.0132], ["N", 0.0059, 0.8409, 0.0129], ["N", 0.0025, 0.3403, 0.0153], ["Ga", 0.1681, 0.6695, 0.0544], ["Ga", 0.3349, 0.0008, 0.0532], ["Ga", 0.1674, 0.1659, 0.0546], ["Ga", 0.3327, 0.4991, 0.0535], ["Ga", 0.5011, 0.8351, 0.0537], ["Ga", 0.4996, 0.3334, 0.0546], ["Ga", 0.666, 0.6674, 0.054], ["Ga", 0.8323, 0.9999, 0.0532], ["Ga", 0.6661, 0.1661, 0.0545], ["Ga", 0.8312, 0.4998, 0.055], ["Ga", 0.0022, 0.8353, 0.0538], ["Ga", 0.9999, 0.3325, 0.0555], ["N", 0.0, 0.5, 0.0676], ["N", 0.1667, 0.8333, 0.0676], ["N", 0.0, 0.0, 0.0676], ["N", 0.1667, 0.3333, 0.0676], ["N", 0.3333, 0.6667, 0.0676], ["N", 0.3333, 0.1667, 0.0676], ["N", 0.5, 0.5, 0.0676], ["N", 0.6667, 0.8333, 0.0676], ["N", 0.5, 0.0, 0.0676], ["N", 0.6667, 0.3333, 0.0676], ["N", 0.8333, 0.6667, 0.0676], ["N", 0.8333, 0.1667, 0.0676], ["Ga", 0.0, 0.5, 0.1084], ["Ga", 0.1667, 0.8333, 0.1084], ["Ga", 0.0, 0.0, 0.1084], ["Ga", 0.1667, 0.3333, 0.1084], ["Ga", 0.3333, 0.6667, 0.1084], ["Ga", 0.3333, 0.1667, 0.1084], ["Ga", 0.5, 0.5, 0.1084], ["Ga", 0.6667, 0.8333, 0.1084], ["Ga", 0.5, 0.0, 0.1084], ["Ga", 0.6667, 0.3333, 0.1084], ["Ga", 0.8333, 0.6667, 0.1084], ["Ga", 0.8333, 0.1667, 0.1084], ["N", 0.1667, 0.6667, 0.1218], ["N", 0.3333, 1.0, 0.1218], ["N", 0.1667, 0.1667, 0.1218], ["N", 0.3333, 0.5, 0.1218], ["N", 0.5, 0.8333, 0.1218], ["N", 0.5, 0.3333, 0.1218], ["N", 0.6667, 0.6667, 0.1218], ["N", 0.8333, 1.0, 0.1218], ["N", 0.6667, 0.1667, 0.1218], ["N", 0.8333, 0.5, 0.1218], ["N", 0.0, 0.8333, 0.1218], ["N", 1.0, 0.3333, 0.1218], ["Ga", 0.1667, 0.6667, 0.1626], ["Ga", 0.3333, 1.0, 0.1626], ["Ga", 0.1667, 0.1667, 0.1626], ["Ga", 0.3333, 0.5, 0.1626], ["Ga", 0.5, 0.8333, 0.1626], ["Ga", 0.5, 0.3333, 0.1626], ["Ga", 0.6667, 0.6667, 0.1626], ["Ga", 0.8333, 1.0, 0.1626], ["Ga", 0.6667, 0.1667, 0.1626], ["Ga", 0.8333, 0.5, 0.1626], ["Ga", 0.0, 0.8333, 0.1626], ["Ga", 1.0, 0.3333, 0.1626], ["N", 0.0, 0.5, 0.1759], ["N", 0.1667, 0.8333, 0.1759], ["N", 0.0, 0.0, 0.1759], ["N", 0.1667, 0.3333, 0.1759], ["N", 0.3333, 0.6667, 0.1759], ["N", 0.3333, 0.1667, 0.1759], ["N", 0.5, 0.5, 0.1759], ["N", 0.6667, 0.8333, 0.1759], ["N", 0.5, 0.0, 0.1759], ["N", 0.6667, 0.3333, 0.1759], ["N", 0.8333, 0.6667, 0.1759], ["N", 0.8333, 0.1667, 0.1759], ["Ga", 0.0, 0.5, 0.2168], ["Ga", 0.1667, 0.8333, 0.2168], ["Ga", 0.0, 0.0, 0.2168], ["Ga", 0.1667, 0.3333, 0.2168], ["Ga", 0.3333, 0.6667, 0.2168], ["Ga", 0.3333, 0.1667, 0.2168], ["Ga", 0.5, 0.5, 0.2168], ["Ga", 0.6667, 0.8333, 0.2168], ["Ga", 0.5, 0.0, 0.2168], ["Ga", 0.6667, 0.3333, 0.2168], ["Ga", 0.8333, 0.6667, 0.2168], ["Ga", 0.8333, 0.1667, 0.2168], ["N", 0.1667, 0.6667, 0.2301], ["N", 0.3333, 1.0, 0.2301], ["N", 0.1667, 0.1667, 0.2301], ["N", 0.3333, 0.5, 0.2301], ["N", 0.5, 0.8333, 0.2301], ["N", 0.5, 0.3333, 0.2301], ["N", 0.6667, 0.6667, 0.2301], ["N", 0.8333, 1.0, 0.2301], ["N", 0.6667, 0.1667, 0.2301], ["N", 0.8333, 0.5, 0.2301], ["N", 0.0, 0.8333, 0.2301], ["N", 1.0, 0.3333, 0.2301], ["H", 0.3333, 1.0, 0.2514], ["H", 0.1667, 0.1667, 0.2514], ["H", 0.3333, 0.5, 0.2514], ["H", 0.5, 0.8333, 0.2514], ["H", 0.6667, 0.6667, 0.2514], ["H", 0.6667, 0.1667, 0.2514], ["H", 0.8333, 0.5, 0.2514], ["H", 0.0, 0.8333, 0.2514], ["H", 1.0, 0.3333, 0.2514], ["O", 0.1402, 0.1926, 0.7373], ["O", 0.1017, 0.8203, 0.8643], ["O", 0.0236, 0.2, 0.9729], ["Si", 0.6964, 0.2761, 0.8866], ["O", 0.8621, 0.187, 0.6276], ["O", 0.3722, 0.8758, 0.6696], ["O", 0.2553, 0.3181, 0.8326], ["O", 0.4438, 0.2148, 0.6344], ["O", 0.389, 0.3618, 0.7216], ["O", 0.4103, 0.2147, 0.8138], ["O", 0.1632, 0.0927, 0.8697], ["O", 0.9949, 0.9743, 0.956], ["Si", 0.941, 0.686, 0.778], ["O", 0.5845, 0.1287, 0.6708], ["O", 0.8091, 0.8056, 0.921], ["O", 0.1212, 0.8486, 0.7131], ["O", 0.8632, 0.1008, 0.7152], ["O", 0.3307, 0.694, 0.9638], ["Si", 0.9423, 0.1012, 0.6417], ["O", 0.4807, 0.3366, 0.9163], ["O", 0.7892, 0.8396, 0.7121], ["Si", 0.7434, 0.7224, 0.8114], ["O", 0.215, 0.8669, 0.6241], ["O", 0.0209, 0.2192, 0.8574], ["O", 0.0928, 0.4502, 0.7801], ["O", 0.6042, 0.918, 0.6956], ["O", 0.9449, 0.6316, 0.7471], ["Si", 0.4804, 0.3359, 0.9497], ["Si", 0.5423, 0.4048, 0.71], ["Si", 0.01, 0.6905, 0.7163], ["O", 0.6876, 0.6253, 0.8372], ["O", 0.6573, 0.7928, 0.7975], ["O", 0.6124, 0.8297, 0.903], ["O", 0.1803, 0.4646, 0.6773], ["Si", 0.7507, 0.7915, 0.6406], ["Si", 0.6734, 0.2012, 0.9505], ["O", 0.2512, 0.3545, 0.8874], ["Si", 0.4658, 0.3647, 0.6482], ["O", 0.8449, 0.9502, 0.6553], ["O", 0.0509, 0.205, 0.9184], ["Si", 0.5474, 0.4167, 0.8866], ["O", 0.8984, 0.8631, 0.8214], ["O", 0.3887, 0.6112, 0.9148], ["Si", 0.2692, 0.7828, 0.6438], ["O", 0.4283, 0.6925, 0.8621], ["Si", 0.2806, 0.6283, 0.934], ["O", 0.8971, 0.9927, 0.7764], ["O", 0.0427, 0.8554, 0.779], ["Si", 0.2973, 0.2549, 0.747], ["O", 0.8788, 0.665, 0.6954], ["Si", 0.7288, 0.9374, 0.7801], ["O", 0.6375, 0.8003, 0.9607], ["O", 0.8208, 0.2813, 0.8683], ["Si", 0.5005, 0.1553, 0.7403], ["Si", 0.1805, 0.2424, 0.8614], ["O", 0.5565, 0.3907, 0.6761], ["Si", 0.9792, 0.3392, 0.8604], ["O", 0.616, 0.3122, 0.9613], ["Si", 0.6776, 0.1829, 0.7957], ["O", 0.5566, 0.0477, 0.9609], ["O", 0.5535, 0.1665, 0.8732], ["Si", 0.4983, 0.676, 0.889], ["O", 0.7032, 0.2985, 0.6277], ["O", 0.6324, 0.5682, 0.7171], ["O", 0.5275, 0.479, 0.6239], ["Si", 0.1922, 0.8462, 0.9263], ["O", 0.1273, 0.6598, 0.6584], ["O", 0.808, 0.0322, 0.9363], ["Si", 0.217, 0.9779, 0.8718], ["Si", 0.7299, 0.951, 0.718], ["O", 0.9637, 0.4689, 0.6186], ["Si", 0.9841, 0.4546, 0.8003], ["O", 0.3514, 0.1412, 0.7482], ["O", 0.2704, 0.9743, 0.9044], ["O", 0.6388, 0.8056, 0.6216], ["O", 0.0492, 0.5647, 0.7084], ["O", 0.8485, 0.7521, 0.6218], ["Si", 0.5534, 0.1569, 0.6397], ["O", 0.5884, 0.158, 0.7671], ["O", 0.34, 0.2072, 0.9625], ["Si", 0.1413, 0.3676, 0.9083], ["O", 0.1649, 0.4594, 0.9365], ["Si", 0.7474, 0.6898, 0.698], ["O", 0.3349, 0.7088, 0.6248], ["O", 0.0321, 0.0859, 0.6176], ["O", 0.1375, 0.0963, 0.8035], ["O", 0.7847, 0.6547, 0.7849], ["O", 0.9892, 0.6067, 0.8004], ["Si", 0.8661, 0.339, 0.637], ["Si", 0.2865, 0.2422, 0.8068], ["Sr", 0.0132, 0.3165, 0.7397], ["O", 0.8195, 0.2656, 0.9673], ["O", 0.3165, 0.3335, 0.6598], ["O", 0.0251, 0.7898, 0.9201], ["O", 0.0493, 0.2022, 0.6653], ["Si", 0.5026, 0.9812, 0.6892], ["O", 0.7078, 0.4336, 0.8868], ["Si", 0.7033, 0.8638, 0.931], ["O", 0.8265, 0.3285, 0.7925], ["Sr", 0.2224, 0.69, 0.8541], ["O", 0.8684, 0.6892, 0.9643], ["O", 0.2236, 0.7204, 0.9172], ["Sr", 0.045, 0.0139, 0.7048], ["Si", 0.9989, 0.9571, 0.7955], ["O", 0.5701, 0.5746, 0.8882], ["O", 0.705, 0.2281, 0.918], ["O", 0.9184, 0.3859, 0.6684], ["Si", 0.9713, 0.11, 0.9447], ["O", 0.5934, 0.306, 0.7244], ["O", 0.4698, 0.0297, 0.7186], ["Si", 0.9262, 0.81, 0.9419], ["O", 0.1684, 0.3829, 0.6235], ["O", 0.5141, 0.4838, 0.9624], ["Si", 0.4774, 0.1849, 0.8433], ["O", 0.6617, 0.9146, 0.7491], ["Sr", 0.853, 0.7145, 0.8726], ["Si", 0.1845, 0.3538, 0.6556], ["O", 0.605, 0.1865, 0.8239], ["O", 0.0718, 0.4346, 0.8871], ["O", 0.3394, 0.0241, 0.8489], ["O", 0.2056, 0.874, 0.9594], ["O", 0.4676, 0.3204, 0.8602], ["O", 0.7116, 0.0557, 0.7964], ["O", 0.6866, 0.6891, 0.6671], ["Si", 0.0713, 0.5243, 0.6773], ["O", 0.0221, 0.4466, 0.8341], ["O", 0.5209, 0.0281, 0.6206], ["O", 0.3205, 0.3278, 0.7775]]}, "structure_after_r2scan": {"lattice_angstrom": [[9.567, 5.524, 0.0], [-9.567, 5.524, 0.0], [0.0, 0.0, 47.921]], "sites_fractional": [["Ga", 0.0012, 0.499, 0.5828], ["Ga", 0.1707, 0.834, 0.5872], ["Ga", 0.0037, 0.0016, 0.5844], ["Ga", 0.1699, 0.3368, 0.587], ["Ga", 0.3339, 0.6697, 0.5884], ["Ga", 0.339, 0.1667, 0.5826], ["Ga", 0.5035, 0.501, 0.5873], ["Ga", 0.6595, 0.8257, 0.5848], ["Ga", 0.5022, 0.9988, 0.5836], ["Ga", 0.6747, 0.3355, 0.5844], ["Ga", 0.8353, 0.6774, 0.5867], ["Ga", 0.8383, 0.1644, 0.5838], ["N", 0.1671, 0.6667, 0.5722], ["N", 0.3354, 0.0008, 0.5715], ["N", 0.1758, 0.1731, 0.5721], ["N", 0.338, 0.5041, 0.5738], ["N", 0.4979, 0.8322, 0.5715], ["N", 0.5061, 0.3331, 0.5728], ["N", 0.6652, 0.6624, 0.5713], ["N", 0.8308, 0.9952, 0.5721], ["N", 0.6738, 0.1695, 0.5718], ["N", 0.8332, 0.5068, 0.5725], ["N", 0.0073, 0.8375, 0.5723], ["N", 0.0029, 0.3299, 0.5711], ["Ga", 0.168, 0.6676, 0.5317], ["Ga", 0.3327, 0.9993, 0.531], ["Ga", 0.1679, 0.1684, 0.5312], ["Ga", 0.3344, 0.5015, 0.5327], ["Ga", 0.4991, 0.8321, 0.5313], ["Ga", 0.5012, 0.3344, 0.5313], ["Ga", 0.6664, 0.6656, 0.5314], ["Ga", 0.8323, 0.9988, 0.5312], ["Ga", 0.6677, 0.167, 0.5309], ["Ga", 0.833, 0.502, 0.5314], ["Ga", 0.0013, 0.8334, 0.5317], ["Ga", 0.0009, 0.3326, 0.5309], ["N", 0.0, 0.5, 0.5179], ["N", 0.1667, 0.8333, 0.5179], ["N", 0.0, 0.0, 0.5179], ["N", 0.1667, 0.3333, 0.5179], ["N", 0.3333, 0.6667, 0.5179], ["N", 0.3333, 0.1667, 0.5179], ["N", 0.5, 0.5, 0.5179], ["N", 0.6667, 0.8333, 0.5179], ["N", 0.5, 0.0, 0.5179], ["N", 0.6667, 0.3333, 0.5179], ["N", 0.8333, 0.6667, 0.5179], ["N", 0.8333, 0.1667, 0.5179], ["Ga", 0.0, 0.5, 0.4771], ["Ga", 0.1667, 0.8333, 0.4771], ["Ga", 0.0, 0.0, 0.4771], ["Ga", 0.1667, 0.3333, 0.4771], ["Ga", 0.3333, 0.6667, 0.4771], ["Ga", 0.3333, 0.1667, 0.4771], ["Ga", 0.5, 0.5, 0.4771], ["Ga", 0.6667, 0.8333, 0.4771], ["Ga", 0.5, 0.0, 0.4771], ["Ga", 0.6667, 0.3333, 0.4771], ["Ga", 0.8333, 0.6667, 0.4771], ["Ga", 0.8333, 0.1667, 0.4771], ["N", 0.1667, 0.6667, 0.4637], ["N", 0.3333, 1.0, 0.4637], ["N", 0.1667, 0.1667, 0.4637], ["N", 0.3333, 0.5, 0.4637], ["N", 0.5, 0.8333, 0.4637], ["N", 0.5, 0.3333, 0.4637], ["N", 0.6667, 0.6667, 0.4637], ["N", 0.8333, 1.0, 0.4637], ["N", 0.6667, 0.1667, 0.4637], ["N", 0.8333, 0.5, 0.4637], ["N", 0.0, 0.8333, 0.4637], ["N", 1.0, 0.3333, 0.4637], ["Ga", 0.1667, 0.6667, 0.4229], ["Ga", 0.3333, 1.0, 0.4229], ["Ga", 0.1667, 0.1667, 0.4229], ["Ga", 0.3333, 0.5, 0.4229], ["Ga", 0.5, 0.8333, 0.4229], ["Ga", 0.5, 0.3333, 0.4229], ["Ga", 0.6667, 0.6667, 0.4229], ["Ga", 0.8333, 1.0, 0.4229], ["Ga", 0.6667, 0.1667, 0.4229], ["Ga", 0.8333, 0.5, 0.4229], ["Ga", 0.0, 0.8333, 0.4229], ["Ga", 1.0, 0.3333, 0.4229], ["N", 0.0, 0.5, 0.4096], ["N", 0.1667, 0.8333, 0.4096], ["N", 0.0, 0.0, 0.4096], ["N", 0.1667, 0.3333, 0.4096], ["N", 0.3333, 0.6667, 0.4096], ["N", 0.3333, 0.1667, 0.4096], ["N", 0.5, 0.5, 0.4096], ["N", 0.6667, 0.8333, 0.4096], ["N", 0.5, 0.0, 0.4096], ["N", 0.6667, 0.3333, 0.4096], ["N", 0.8333, 0.6667, 0.4096], ["N", 0.8333, 0.1667, 0.4096], ["Ga", 0.0, 0.5, 0.3687], ["Ga", 0.1667, 0.8333, 0.3687], ["Ga", 0.0, 0.0, 0.3687], ["Ga", 0.1667, 0.3333, 0.3687], ["Ga", 0.3333, 0.6667, 0.3687], ["Ga", 0.3333, 0.1667, 0.3687], ["Ga", 0.5, 0.5, 0.3687], ["Ga", 0.6667, 0.8333, 0.3687], ["Ga", 0.5, 0.0, 0.3687], ["Ga", 0.6667, 0.3333, 0.3687], ["Ga", 0.8333, 0.6667, 0.3687], ["Ga", 0.8333, 0.1667, 0.3687], ["N", 0.1667, 0.6667, 0.3554], ["N", 0.3333, 1.0, 0.3554], ["N", 0.1667, 0.1667, 0.3554], ["N", 0.3333, 0.5, 0.3554], ["N", 0.5, 0.8333, 0.3554], ["N", 0.5, 0.3333, 0.3554], ["N", 0.6667, 0.6667, 0.3554], ["N", 0.8333, 1.0, 0.3554], ["N", 0.6667, 0.1667, 0.3554], ["N", 0.8333, 0.5, 0.3554], ["N", 0.0, 0.8333, 0.3554], ["N", 1.0, 0.3333, 0.3554], ["H", 0.3333, 1.0, 0.3341], ["H", 0.1667, 0.1667, 0.3341], ["H", 0.3333, 0.5, 0.3341], ["H", 0.5, 0.8333, 0.3341], ["H", 0.6667, 0.6667, 0.3341], ["H", 0.6667, 0.1667, 0.3341], ["H", 0.8333, 0.5, 0.3341], ["H", 0.0, 0.8333, 0.3341], ["H", 1.0, 0.3333, 0.3341], ["Ga", 0.996, 0.4984, 0.0057], ["Ga", 0.1694, 0.8372, 0.9973], ["Ga", 0.998, 0.004, 0.9997], ["Ga", 0.1542, 0.3183, 0.0003], ["Ga", 0.3301, 0.6634, 0.0004], ["Ga", 0.3337, 0.166, 0.0005], ["Ga", 0.4989, 0.4973, 0.9994], ["Ga", 0.6577, 0.8271, 0.9982], ["Ga", 0.5037, 0.0015, 0.9983], ["Ga", 0.6614, 0.3288, 0.0015], ["Ga", 0.8314, 0.669, 0.0021], ["Ga", 0.8349, 0.1734, 0.9989], ["N", 0.1625, 0.6679, 0.013], ["N", 0.3355, 0.9992, 0.0123], ["N", 0.1666, 0.162, 0.0144], ["N", 0.3258, 0.4913, 0.0117], ["N", 0.4959, 0.8318, 0.0129], ["N", 0.4991, 0.3328, 0.0148], ["N", 0.6624, 0.6651, 0.0137], ["N", 0.8256, 0.997, 0.0117], ["N", 0.6647, 0.1658, 0.0149], ["N", 0.8287, 0.498, 0.0135], ["N", 0.0031, 0.8381, 0.0129], ["N", 0.0004, 0.3355, 0.0147], ["Ga", 0.1675, 0.6689, 0.0543], ["Ga", 0.3345, 0.0001, 0.0532], ["Ga", 0.167, 0.1657, 0.0546], ["Ga", 0.3324, 0.4983, 0.0533], ["Ga", 0.5005, 0.8346, 0.0535], ["Ga", 0.4996, 0.3333, 0.0545], ["Ga", 0.6653, 0.6668, 0.054], ["Ga", 0.8315, 0.9991, 0.0531], ["Ga", 0.6658, 0.1659, 0.0544], ["Ga", 0.8311, 0.4992, 0.0549], ["Ga", 0.002, 0.8353, 0.0536], ["Ga", 0.9999, 0.3322, 0.0552], ["N", 0.0, 0.5, 0.0676], ["N", 0.1667, 0.8333, 0.0676], ["N", 0.0, 0.0, 0.0676], ["N", 0.1667, 0.3333, 0.0676], ["N", 0.3333, 0.6667, 0.0676], ["N", 0.3333, 0.1667, 0.0676], ["N", 0.5, 0.5, 0.0676], ["N", 0.6667, 0.8333, 0.0676], ["N", 0.5, 0.0, 0.0676], ["N", 0.6667, 0.3333, 0.0676], ["N", 0.8333, 0.6667, 0.0676], ["N", 0.8333, 0.1667, 0.0676], ["Ga", 0.0, 0.5, 0.1084], ["Ga", 0.1667, 0.8333, 0.1084], ["Ga", 0.0, 0.0, 0.1084], ["Ga", 0.1667, 0.3333, 0.1084], ["Ga", 0.3333, 0.6667, 0.1084], ["Ga", 0.3333, 0.1667, 0.1084], ["Ga", 0.5, 0.5, 0.1084], ["Ga", 0.6667, 0.8333, 0.1084], ["Ga", 0.5, 0.0, 0.1084], ["Ga", 0.6667, 0.3333, 0.1084], ["Ga", 0.8333, 0.6667, 0.1084], ["Ga", 0.8333, 0.1667, 0.1084], ["N", 0.1667, 0.6667, 0.1218], ["N", 0.3333, 1.0, 0.1218], ["N", 0.1667, 0.1667, 0.1218], ["N", 0.3333, 0.5, 0.1218], ["N", 0.5, 0.8333, 0.1218], ["N", 0.5, 0.3333, 0.1218], ["N", 0.6667, 0.6667, 0.1218], ["N", 0.8333, 1.0, 0.1218], ["N", 0.6667, 0.1667, 0.1218], ["N", 0.8333, 0.5, 0.1218], ["N", 0.0, 0.8333, 0.1218], ["N", 1.0, 0.3333, 0.1218], ["Ga", 0.1667, 0.6667, 0.1626], ["Ga", 0.3333, 1.0, 0.1626], ["Ga", 0.1667, 0.1667, 0.1626], ["Ga", 0.3333, 0.5, 0.1626], ["Ga", 0.5, 0.8333, 0.1626], ["Ga", 0.5, 0.3333, 0.1626], ["Ga", 0.6667, 0.6667, 0.1626], ["Ga", 0.8333, 1.0, 0.1626], ["Ga", 0.6667, 0.1667, 0.1626], ["Ga", 0.8333, 0.5, 0.1626], ["Ga", 0.0, 0.8333, 0.1626], ["Ga", 1.0, 0.3333, 0.1626], ["N", 0.0, 0.5, 0.1759], ["N", 0.1667, 0.8333, 0.1759], ["N", 0.0, 0.0, 0.1759], ["N", 0.1667, 0.3333, 0.1759], ["N", 0.3333, 0.6667, 0.1759], ["N", 0.3333, 0.1667, 0.1759], ["N", 0.5, 0.5, 0.1759], ["N", 0.6667, 0.8333, 0.1759], ["N", 0.5, 0.0, 0.1759], ["N", 0.6667, 0.3333, 0.1759], ["N", 0.8333, 0.6667, 0.1759], ["N", 0.8333, 0.1667, 0.1759], ["Ga", 0.0, 0.5, 0.2168], ["Ga", 0.1667, 0.8333, 0.2168], ["Ga", 0.0, 0.0, 0.2168], ["Ga", 0.1667, 0.3333, 0.2168], ["Ga", 0.3333, 0.6667, 0.2168], ["Ga", 0.3333, 0.1667, 0.2168], ["Ga", 0.5, 0.5, 0.2168], ["Ga", 0.6667, 0.8333, 0.2168], ["Ga", 0.5, 0.0, 0.2168], ["Ga", 0.6667, 0.3333, 0.2168], ["Ga", 0.8333, 0.6667, 0.2168], ["Ga", 0.8333, 0.1667, 0.2168], ["N", 0.1667, 0.6667, 0.2301], ["N", 0.3333, 1.0, 0.2301], ["N", 0.1667, 0.1667, 0.2301], ["N", 0.3333, 0.5, 0.2301], ["N", 0.5, 0.8333, 0.2301], ["N", 0.5, 0.3333, 0.2301], ["N", 0.6667, 0.6667, 0.2301], ["N", 0.8333, 1.0, 0.2301], ["N", 0.6667, 0.1667, 0.2301], ["N", 0.8333, 0.5, 0.2301], ["N", 0.0, 0.8333, 0.2301], ["N", 1.0, 0.3333, 0.2301], ["H", 0.3333, 1.0, 0.2514], ["H", 0.1667, 0.1667, 0.2514], ["H", 0.3333, 0.5, 0.2514], ["H", 0.5, 0.8333, 0.2514], ["H", 0.6667, 0.6667, 0.2514], ["H", 0.6667, 0.1667, 0.2514], ["H", 0.8333, 0.5, 0.2514], ["H", 0.0, 0.8333, 0.2514], ["H", 1.0, 0.3333, 0.2514], ["O", 0.1477, 0.2093, 0.7366], ["O", 0.0817, 0.7953, 0.8643], ["O", 0.0132, 0.178, 0.9734], ["Si", 0.6843, 0.2569, 0.8858], ["O", 0.852, 0.1753, 0.6273], ["O", 0.356, 0.8607, 0.6701], ["O", 0.2436, 0.2966, 0.8322], ["O", 0.4301, 0.2038, 0.6337], ["O", 0.405, 0.374, 0.7233], ["O", 0.3919, 0.1831, 0.8147], ["O", 0.1459, 0.0703, 0.8687], ["O", 0.9827, 0.9543, 0.9557], ["Si", 0.9241, 0.6671, 0.778], ["O", 0.5643, 0.1155, 0.6713], ["O", 0.7942, 0.7835, 0.9214], ["O", 0.1397, 0.8266, 0.7213], ["O", 0.8483, 0.0894, 0.7165], ["O", 0.3195, 0.6728, 0.9637], ["Si", 0.9321, 0.0879, 0.6425], ["O", 0.468, 0.3178, 0.9165], ["O", 0.7768, 0.8286, 0.7122], ["Si", 0.734, 0.719, 0.812], ["O", 0.205, 0.8573, 0.6243], ["O", 0.0075, 0.2028, 0.8563], ["O", 0.0456, 0.4088, 0.7788], ["O", 0.5926, 0.9075, 0.6947], ["O", 0.9207, 0.6088, 0.7471], ["Si", 0.474, 0.3248, 0.9497], ["Si", 0.5479, 0.3956, 0.7099], ["Si", 0.011, 0.6775, 0.7185], ["O", 0.6757, 0.6284, 0.8386], ["O", 0.6515, 0.7921, 0.7976], ["O", 0.598, 0.8073, 0.9029], ["O", 0.1685, 0.4544, 0.6771], ["Si", 0.742, 0.7786, 0.6405], ["Si", 0.6709, 0.1947, 0.9501], ["O", 0.2359, 0.3329, 0.8869], ["Si", 0.4524, 0.3529, 0.6487], ["O", 0.8255, 0.9375, 0.6546], ["O", 0.0418, 0.184, 0.9187], ["Si", 0.5282, 0.3924, 0.8862], ["O", 0.8921, 0.8586, 0.8206], ["O", 0.375, 0.5906, 0.9146], ["Si", 0.2561, 0.7708, 0.6439], ["O", 0.4081, 0.675, 0.8621], ["Si", 0.2673, 0.6074, 0.9339], ["O", 0.8884, 0.9718, 0.7729], ["O", 0.0283, 0.8384, 0.7775], ["Si", 0.3024, 0.2633, 0.7467], ["O", 0.9044, 0.6935, 0.6959], ["Si", 0.7229, 0.93, 0.7781], ["O", 0.6273, 0.7864, 0.9611], ["O", 0.8068, 0.2661, 0.8663], ["Si", 0.4855, 0.1388, 0.7401], ["Si", 0.1649, 0.222, 0.8608], ["O", 0.5479, 0.3768, 0.6758], ["Si", 0.9679, 0.3248, 0.8599], ["O", 0.6125, 0.3047, 0.9611], ["Si", 0.6592, 0.1651, 0.7961], ["O", 0.5551, 0.0419, 0.9612], ["O", 0.5398, 0.1408, 0.874], ["Si", 0.4811, 0.6553, 0.8883], ["O", 0.6914, 0.2873, 0.6283], ["O", 0.6582, 0.5551, 0.7166], ["O", 0.5117, 0.4673, 0.6245], ["Si", 0.1768, 0.8248, 0.9268], ["O", 0.1123, 0.6479, 0.6583], ["O", 0.7965, 0.0129, 0.9361], ["Si", 0.195, 0.9527, 0.8722], ["Si", 0.7166, 0.939, 0.7173], ["O", 0.9521, 0.454, 0.6184], ["Si", 0.9571, 0.4333, 0.801], ["O", 0.3373, 0.1336, 0.7459], ["O", 0.2482, 0.954, 0.9048], ["O", 0.6244, 0.7819, 0.6213], ["O", 0.0341, 0.5455, 0.7084], ["O", 0.8427, 0.7428, 0.6219], ["Si", 0.5402, 0.1463, 0.6399], ["O", 0.5661, 0.1399, 0.768], ["O", 0.3357, 0.1965, 0.9632], ["Si", 0.1275, 0.3465, 0.9082], ["O", 0.1532, 0.4379, 0.9367], ["Si", 0.7552, 0.6869, 0.6976], ["O", 0.3231, 0.6977, 0.6251], ["O", 0.0243, 0.0732, 0.6189], ["O", 0.1295, 0.0854, 0.7995], ["O", 0.7721, 0.6422, 0.7866], ["O", 0.981, 0.5948, 0.8002], ["Si", 0.8537, 0.3254, 0.6369], ["Si", 0.2798, 0.2254, 0.8064], ["Sr", 0.005, 0.3131, 0.7346], ["O", 0.8171, 0.2589, 0.967], ["O", 0.3051, 0.3212, 0.6615], ["O", 0.0085, 0.7631, 0.9209], ["O", 0.0343, 0.1942, 0.6657], ["Si", 0.4872, 0.9669, 0.6893], ["O", 0.6898, 0.4118, 0.8859], ["Si", 0.6897, 0.8441, 0.9308], ["O", 0.7895, 0.3246, 0.7981], ["Sr", 0.2354, 0.7111, 0.8439], ["O", 0.8544, 0.6717, 0.9651], ["O", 0.2093, 0.7006, 0.9185], ["Sr", 0.0381, 0.9739, 0.7247], ["Si", 0.989, 0.9439, 0.7943], ["O", 0.5485, 0.549, 0.8872], ["O", 0.7022, 0.2185, 0.9176], ["O", 0.9042, 0.3737, 0.6683], ["Si", 0.9596, 0.0896, 0.9446], ["O", 0.5867, 0.2861, 0.7238], ["O", 0.4541, 0.0109, 0.7192], ["Si", 0.912, 0.7896, 0.9421], ["O", 0.1639, 0.3729, 0.6238], ["O", 0.5073, 0.4729, 0.9622], ["Si", 0.4587, 0.1515, 0.8441], ["O", 0.6448, 0.8966, 0.7483], ["Sr", 0.8353, 0.6819, 0.8741], ["Si", 0.173, 0.3407, 0.656], ["O", 0.5724, 0.1307, 0.8243], ["O", 0.0506, 0.4081, 0.8882], ["O", 0.321, 0.9912, 0.8503], ["O", 0.1945, 0.86, 0.9597], ["O", 0.4483, 0.2889, 0.8607], ["O", 0.7235, 0.0612, 0.7928], ["O", 0.6866, 0.6753, 0.6672], ["Si", 0.0581, 0.5117, 0.6768], ["O", 0.0128, 0.4345, 0.834], ["O", 0.5108, 0.0183, 0.6208], ["O", 0.3295, 0.3228, 0.7785]]}, "definitions": "The barrier for holes is the channel's valence edge less the insulator's, and that for electrons is the insulator's conduction edge less the channel's. By our own rule, the glass's valence edge passes over one filled level for every 20 anions, which in oxides usually puts it 0.2 to 0.7 eV under the highest, and with nitrogen can put it further. Its conduction edge passes over up to as many empty levels that are spread over fewer than ten atoms.", "run_times": ["r²SCAN and HSE06 on the channel's crystal (4 atoms): 11 s on 16 vCPUs (Intel Xeon).", "melt, quench and vibrations of the glass with PET-MAD, 6 runs (116 atoms): 1,965 to 3,151 s each on 4 vCPUs (AMD EPYC).", "r²SCAN relaxation of the glass in the DFT code, 6 runs (116 atoms): 172 to 852 s each on 16 vCPUs (AMD EPYC, Intel Xeon).", "levels of the glass in the DFT code, once with HSE06 and twice with dielectric-dependent PBE0, 6 runs (116 atoms): 213 to 547 s each on 16 vCPUs (AMD EPYC, Intel Xeon).", "melt and quench of the insulator on the channel with PET-MAD, 10 runs (296 atoms): 1,206 to 2,821 s each on 16 vCPUs (AMD EPYC).", "r²SCAN relaxation of the stack in the DFT code, 10 runs (386 atoms): 437 to 824 s each on 16 vCPUs (AMD EPYC, Intel Xeon)."]}